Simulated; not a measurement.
{"formula": "SiC", "space_group": "R3m", "property": "point defect", "of": {"defect": "Ti on Si's site", "site": ["Si", "3a", 0, 0, 0.6191]}, "method": {"name": "HSE06 supercell at one k-point, with the atoms held where r²SCAN left them after a search in PBEsol, and corrected for its size", "program": "VASP 6.6.1, with our DFT code for the band gap and the permittivities, and pydefect 0.10.1 for the correction", "known_error": "This sort of defect wasn't checked systematically, but donors' levels deeper than 0.1 eV were 0.3 eV from measured ones on average, and anion vacancies' 0.5 eV."}, "notes": ["VASP then ran HSE06 on one of the defect's structures and on the perfect cell, with the atoms held. Those are the states that were stable in r²SCAN or might become so, with any other spin that lay lowest in PBEsol but that neither of the two could hold, and the hybrid hasn't tested any other charge. The valence-band top is the perfect cell's highest level, moved by r²SCAN's step from its k-point to the true top, and the gap of 2.7 eV is HSE06's by our DFT code.", "Where Ti has a partly filled d or f shell, its levels are less sure, since its structures and spins come from semilocal functionals, and a hybrid too can misplace such a shell.", "An electron that might trap itself beside it wasn't sought. Only the nearest neighbours are listed, so longer bonds may be left out.", "The remaining notes are on the crystal's structure and ground state.", "The gap in r²SCAN is typically 20 to 30% too narrow, by our tests."], "caution": "Some of these results are doubtful; see the notes after them.", "structure": {"cell": {"a": 3.079, "c": 52.864}, "sites": [["Si", "3a", 0, 0, 0], ["Si", "3a", 0, 0, 0.0953], ["Si", "3a", 0, 0, 0.2381], ["Si", "3a", 0, 0, 0.381], ["Si", "3a", 0, 0, 0.5238], ["Si", "3a", 0, 0, 0.6191], ["Si", "3a", 0, 0, 0.8095], ["C", "3a", 0, 0, 0.0357], ["C", "3a", 0, 0, 0.131], ["C", "3a", 0, 0, 0.2739], ["C", "3a", 0, 0, 0.4168], ["C", "3a", 0, 0, 0.5595], ["C", "3a", 0, 0, 0.6548], ["C", "3a", 0, 0, 0.8453]], "relaxed_in": "r²SCAN", "starting_structure": "a calculated one from the Materials Project"}, "values": {"host_band_gap_eV": 2.74, "stable_charges": [0], "transition_levels": []}, "ground_state": {"method": "r²SCAN", "program": "our DFT code", "energy_above_hull_meV_per_atom": 0, "magnetic_order": "none"}, "notes_on_the_results": {"notes": ["Charges from +2 to −2 were calculated, in a supercell of 126 atoms whose images lie 9.2 Å apart. There, at one mean-value k-point, away from Γ, VASP relaxed 17 defect structures with PBEsol, and then, with r²SCAN, the best at each charge that the defect held. A relaxation stops, often at its first step in the second functional, once it is predicted to gain under 4 meV more in the first or 8 meV in the second, and that gain is counted. One that runs out of steps may have up to 50 meV left. The size correction (after Kumagai and Oba) uses a static permittivity of 9.8 to 10.2 by axis. Of three sites it is on the one that is lowest at a charge of 0, by 0.06 and 0.08 eV in PBEsol. Its other charges were started only there, and on another site its levels may differ. Of the seven sites that Si has, only three were calculated.", "The defect is neutral at every Fermi level, with no level found in the gap. No positive state was found to be stable in the gap. No negative state was found to be stable in the gap.", "Counting from the valence-band top, the study from r²SCAN's energies, in the same gap, has no level in the gap.", "At a charge of 0, it has 4 C at 1.98 to 2.02 Å, where Si had 4 C at 1.89 Å.", "HSE06 often makes so wide a gap too narrow, by a few tenths of an eV or, in the widest, by over 2 eV, so levels may lie further from one edge or both than is given, and one just inside the true gap may be missed."]}, "run_times": {"this_property": ["Our DFT code, r²SCAN single point (14 atoms, 64 k-points): 6 s on 4 vCPUs (AMD EPYC).", "Our DFT code, HSE06 single point with band energies (14 atoms, 64 k-points, bands at 1 k-point): 23 s on 16 vCPUs (AMD EPYC).", "Our DFT code, r²SCAN single point with band energies (14 atoms, 169 k-points, bands at 4 k-points): 10 s on 4 vCPUs (AMD EPYC).", "Our DFT code, r²SCAN DFPT Γ-point phonons, permittivity and Born charges with their ground state (14 atoms, 64 k-points, further k-points of its own for the field's response): 23 s on 16 vCPUs (AMD EPYC).", "pydefect, finite-size charge corrections, 15 runs: 2 to 11 s each on 4 vCPUs (AMD EPYC), summing to 59 s.", "Its runs, timed or not, include those on the perfect crystal, and the semilocal search for the defect's structures."]}}